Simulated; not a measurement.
{"fragment": "CH3CNHCH3", "formula": "C3H7N", "face": "δ-Ni₂Si(100)", "about": "Part of a network of reactions for the thermal atomic layer deposition of Ni2Si on itself. The slab was cut from the crystal at rev-vdW-DF2's lattice (a = 5.016, b = 3.715, c = 7.040 Å), and is 6.9 Å thick, with its lowest 44% of atoms held and Ni outermost. In rev-vdW-DF2 it had the lowest surface energy, by only 1 to 3%, of 57 endings of 9 low-index faces that aren't polar, each in its smallest cell, at chemical potentials midway between those of the film's equilibria with its two neighbouring solids. In rev-vdW-DF2's tests of this slab with Cl, CO and an adatom, a finer k-mesh than the energies' moved an energy of adsorption by up to 0.007 eV (0.5%), a wider cell (where the site was the same) by 0.009 eV (0.7%), and more held layers by 0.07 eV (5.0%), where the percentages are of those energies' mean size. The film is taken to be this form of the crystal, though it may grow in another, or be amorphous.", "method": "Plane-wave PAW DFT. rev-vdW-DF2 made the structures and vibrations, from starts that learned potentials proposed, and r²SCAN+rVV10, optB88-vdW and RPBE are single points on those structures. optB88-vdW is close kin to rev-vdW-DF2, so their agreement shows little, and RPBE has no dispersion, so it binds large fragments too weakly. A star marks what is adsorbed. Each fragment is alone in its cell on a clean face, where a film that grows is crowded and rough. Energies are electronic, with no zero-point energy unless they say so. The slab is Ni48Si24, with its lowest 32 atoms held, in a cell of 1.05 nm² by 25 Å, with a dipole correction. Its k-mesh is 2×2 shifted for structures and 3×3 for energies, which are extrapolated from a Gaussian smearing of 0.2 eV. Each energy had a search for lower electronic states. rev-vdW-DF2's also tested for a magnet, and the other methods have spin only where it found one. Free molecules and solids were relaxed in rev-vdW-DF2 too, in cells and meshes of their own, and each method has one cutoff for them and the slab. Atoms count as bonded within 1.22 times the sum of their covalent radii plus 0.1 Å, and hollows of different stacking aren't told apart. Wavenumbers are with the slab held still, so by the reduced mass the stretch of a bond to one of its atoms is too low, by up to about half where that atom is much the lighter.", "search": "The learned potential PET-MAD relaxed 112 starts, which were made by docking it at random sites. It then tried 64 changes to the lowest. Another learned potential relaxed 144 more starts. DFT relaxed 5 of the proposed structures.", "known_errors": ["Against 9 binding energies of H, O and small molecules on Ru, Rh and Ir, derived from measurements, the mean absolute error was 0.33 eV (29% of the mean size) in rev-vdW-DF2, 0.49 (43%) in r²SCAN+rVV10, 0.33 (29%) in optB88-vdW and 0.29 (25%) in RPBE. In rev-vdW-DF2, all of them were too strong. RPBE's error is mostly that of NH₃ and two alkanes, which it binds too weakly or not at all. In rev-vdW-DF2, 7 differences between them of over 0.2 eV (0.61 on average) were 25% off, and 100% had the right sign. So rev-vdW-DF2 missed our pass mark (0.2 eV and 25%, with differences under 50% off and 85% right in sign). Trends between faces are barely tested. No measured case had a halogen, a precursor or a large ligand, or was on Mo or a compound.", "A random 75 early fragments were searched again, about three times as hard and from another seed. In rev-vdW-DF2 that found a state over 0.1 eV lower (3% of a mean formation energy) in 6 of them, by at most 0.8 eV. The larger ones among them had had about 50 to 65 starts on PET-MAD, where later ones have 112."], "formation_energy_eV": {"reaction": "3 CH4(g) + NH3(g) → CH3CNHCH3* + 4 H2(g)", "rev-vdW-DF2": 2.2, "r²SCAN+rVV10": 2.45, "optB88-vdW": 2.16, "RPBE": 3.45, "range": "1.29 eV, 50% of their mean size (0.29 eV without RPBE)", "signs": "agree"}, "in_rev-vdW-DF2": {"bonded": "C to 1 Ni", "bonds_to_the_slab_Å": {"C5–Ni(s)": [1.87]}, "own_bonds_Å": {"C1–C5": 1.5, "C5–N6": 1.32, "N6–C8": 1.45}, "bader_charge_e": 0.11, "bader_charges_e": {"C1": 0.01, "C5": 0.4, "N6": -1.13, "C8": 0.33}, "work_function_eV": {"clean": 4.95, "with_it": 3.65}, "d_band_centre_of_the_bonded_atoms_when_clean_eV": -1.33, "largest_move_of_a_slab_atom_Å": 0.13, "wavenumbers_cm-1": "37 58 65 140 175 208 243 255 412 419 557 643 914 978 1049 1062 1092 1168 1326 1344 1387 1391 1406 1419 1436 1507 2778 2880 2942 2974 2992 3039 3347", "poses_and_their_eV_above_it_on_the_structures_mesh": [["C to 1 Ni", 0.0], ["C to 1 Ni", 0.02], ["C to 1 Ni and 1 Si; N to 1 Ni", 0.04], ["C to 2 Ni; N to 1 Ni", 0.2]], "structure_Å": "C1 0.00 0.00 2.52; H2 -0.80 -0.63 2.10; H3 -0.04 -0.07 3.63; H4 -0.24 1.04 2.22; C5 1.33 -0.40 1.95; N6 2.19 -0.81 2.88; H7 1.86 -0.85 3.85; C8 3.56 -1.24 2.67; H9 4.14 -0.45 2.18; H10 3.59 -2.14 2.01; H11 4.01 -1.49 3.64; Ni(s) 1.65 -0.32 0.12"}, "run_times": ["a search for a fragment's poses with the learned potential PET-MAD (83 atoms): 448 s on 16 vCPUs (AMD EPYC).", "relaxations with a learned potential, and not DFT (83 atoms): 27 s on one shared H100.", "rev-vdW-DF2 relaxation of a slab, 6 runs (72 to 83 atoms): 23 to 709 s each on 16 vCPUs (AMD EPYC, Intel Xeon).", "rev-vdW-DF2 single point on a slab, with a search for lower electronic states, 3 runs (72 to 83 atoms): 17 to 335 s each on 16 vCPUs (AMD EPYC, Intel Xeon).", "r²SCAN+rVV10 single point on a slab, with a search for lower electronic states, 2 runs (72 to 83 atoms): 100 to 129 s each on 16 vCPUs (AMD EPYC).", "optB88-vdW single point on a slab, with a search for lower electronic states, 2 runs (72 to 83 atoms): 37 to 45 s each on 16 vCPUs (AMD EPYC).", "RPBE single point on a slab, with a search for lower electronic states, 2 runs (72 to 83 atoms): 30 to 35 s each on 16 vCPUs (AMD EPYC).", "rev-vdW-DF2 force constants of an adsorbate by finite differences in the DFT code, 2 runs (83 atoms): 416 to 606 s each on 16 vCPUs (AMD EPYC)."]}